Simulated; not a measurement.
{"formula": "BaSi2", "space_group": "P4_332", "property": "Bader charges", "method": {"name": "r²SCAN, with Bader's analysis of the density", "program": "our DFT code", "known_error": "In our tests on over 100 crystals, our DFT code's and VASP's mean charges of an element differed by 0.01 e in the median, and by about 0.3 e at most, in perchlorates, where our DFT code's match a calculation with all the electrons."}, "notes": ["A Bader charge is not an oxidation state: in a salt it's usually smaller, and in an alloy it also counts how the atoms share the space.", "Our own script averages the atoms' charges, and gives any maximum of the density on a bond between two like atoms of a non-metal or metalloid to those atoms.", "The remaining notes are on the crystal's structure and ground state.", "A real form can lie above another if it is made at high pressure or temperature. DFT can also misrank two forms, as r²SCAN puts rutile above anatase, and hcp Co above bcc."], "caution": "The crystal's structure or ground state is in some doubt; see the notes after the results.", "values": {"mean_charges_e": {"Ba": 1.24, "Si": -0.62}, "mean_basin_volumes_Å3": {"Ba": 26.9, "Si": 24.8}}, "structure": {"cell": {"a": 6.74}, "sites": [["Ba", "4a", 0.125, 0.125, 0.125], ["Si", "8c", 0.4178, 0.4178, 0.4178]], "relaxed_in": "r²SCAN", "starting_structure": "a calculated one from the Materials Project"}, "ground_state": {"method": "r²SCAN", "program": "our DFT code", "energy_above_hull_meV_per_atom": 21, "magnetic_order": "none"}, "repeats": [{"of": "Bader's analysis", "report": ["The program critic2 divided VASP's r²SCAN density of our DFT code's structure among the atoms by Bader's method.", "Bader charges, in e, as each element's mean: Ba +1.24 and Si −0.62."]}], "notes_on_the_results": {"notes": ["The remaining notes are on the crystal's structure and ground state.", "The crystal lies 21 meV per atom above another structure of this formula, one from the Materials Project in space group Pnma.", "In r²SCAN, a gap as narrow as this crystal's is often half the real one, or less."]}, "run_times": {"this_property": ["Our DFT code, r²SCAN single point with Bader charges (12 atoms, 128 k-points): 15 s on 4 vCPUs (AMD EPYC)."]}}